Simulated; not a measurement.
{"material": "amorphous SiO₂/largely crystalline HfO₂ with an oxide layer of 50% Ac and 50% Zr", "family": "dipole layers between amorphous silica and largely crystalline hafnia", "design": {"dopant": "Zr", "codopant": "Ac", "share": 50}, "added_cations_1e14_per_cm2": {"Ac": 3.63, "Zr": 3.63}, "method": "Learned potentials made this structure. NEP89 quenched the two films, and PET-MAD relaxed them, and then, with every mass set to 25 u, melted the middle of the stack at 5000 K, held it at 3200 K for 4.5 ps, cooled it to 1400 K in 9 ps and then to 100 K, and relaxed it. r²SCAN at 500 eV (PAW, Γ point, dipole correction) then relaxed it for up to 12 steps, towards 0.12 eV/Å. Atoms tagged 0 stayed where the potentials put them, and those tagged 2 moved as one body. The undoped stacks' and crystalline oxides' values were calculated beforehand in the DFT code, with the same PAW files. A threshold shift is the vacuum step of a blank, which is the same stack with a layer of HfO₂, less this stack's.", "check_against_measurements": "This method missed its check: for six elements, differences between mean shifts were 0.32 V off, where 0.25 was allowed and predicting no change gives 0.44. That supports a large change's direction, and not its size. The other quantities are unchecked. No measured shift was compared for Ac. No measured shift was compared for Zr.", "limits": "There is no silicon channel, gate metal or fixed charge, and the layer was put at the interface by hand. The potentials have no explicit long-range electrostatics. PET-MAD's energies favour large dipoles more than r²SCAN's do, so it probably exaggerates differences between layers. The slab's free faces can set its gap. The melt's height is fixed by an assumed volume for each oxide, which the added thickness mostly repeats.", "note": "This is one small glass. Its step scatters from glass to glass by 0.6 to 1.2 V, depending on the layer, so only the mean of many is a prediction. A state's shares are as the DFT code divides it among the atoms, and another division would give other shares.", "zero_of_the_shifts": "The blank only adds HfO₂ to HfO₂, which should shift nothing, yet its vacuum step lies 0.26 ± 0.05 V from that of the stack with no layer, for an unknown cause. So the zero of these shifts is unsure by about that much, and those from the blank were mostly more negative than the measured ones.", "threshold_shift_of_all_cells_V": {"mean": -0.488, "standard_error": 0.071, "cells": 126, "mean_from_the_stack_with_no_layer": -0.225}, "r2SCAN": {"vacuum_step_hafnia_less_silica_eV": -1.731, "slab_gap_eV": 4.184, "highest_filled_state_shares": {"O": 0.96, "Si": 0.02, "Hf": 0.02, "Zr": 0.0, "Ac": 0.01}, "lowest_empty_state_shares": {"O": 0.41, "Si": 0.0, "Hf": 0.34, "Zr": 0.24, "Ac": 0.0}, "threshold_shift_V": -0.165, "largest_force_left_eV_per_angstrom": 0.08, "dopants": {"Ac": {"effective_coordination_number": 5.5, "oxygen_bond_angstrom": 2.558, "share_of_its_oxygens_on_Si": 0.37, "share_of_its_oxygens_on_Hf": 0.63}, "Zr": {"effective_coordination_number": 4.84, "oxygen_bond_angstrom": 2.039, "share_of_its_oxygens_on_Si": 0.29, "share_of_its_oxygens_on_Hf": 0.53}}, "Si_O_Si_bridges": 43, "oxygens_on_one_Si": 10, "O_O_bonds": 0}, "structure_from_the_learned_potentials": {"cell_angstrom": [10.5, 10.5, 30.0], "elements": "O O O O Si Si O Si Si Si Si O O Si O O O O Si O O O Si O O O Si Si O Si Si Si Si O O O O Si O O O Si O Si O O O O Si O O O O O O Si Si O Si O O O O O Si O O O O Si O O Hf O O O O O O O O O O O O O O Hf O Hf O Hf O O Hf O O O O O Hf Hf O Hf O O O O O Hf O Hf Hf Hf O Hf O Hf O Hf O O O O O O Hf Hf Hf O Hf O O O Hf Hf Hf O O O O Hf Hf O O Zr O O Ac Zr O Ac O O O O O Ac O O O O Ac Zr O Zr", "tags": "1110011010111111010010010010010001010111011110111000001101001110101001011121111211222112221122121211212122222221122212121212111222121121211211121111111111111111111111", "positions_angstrom": [[1.4, 4.195, 11.466], [9.263, 9.562, 14.469], [0.841, 4.167, 14.27], [1.158, 9.436, 7.505], [10.282, 9.322, 8.311], [6.174, 7.657, 12.806], [1.911, 2.223, 13.086], [3.871, 9.848, 6.819], [0.877, 3.41, 12.79], [7.702, 5.45, 6.771], [3.532, 0.349, 9.629], [3.595, 7.085, 10.417], [0.986, 6.571, 10.489], [7.884, 9.774, 13.71], [4.931, 8.721, 12.855], [9.816, 2.966, 12.531], [6.388, 6.367, 6.571], [7.079, 3.223, 12.809], [8.786, 3.986, 9.164], [4.925, 8.612, 6.649], [10.282, 4.475, 9.42], [4.45, 1.598, 9.141], [5.206, 7.167, 7.332], [7.884, 0.796, 13.111], [5.641, 7.363, 8.897], [8.546, 9.056, 5.731], [2.402, 6.641, 14.234], [4.771, 2.083, 7.627], [7.656, 3.997, 6.036], [1.122, 5.012, 10.073], [1.164, 9.407, 5.893], [3.706, 4.853, 8.227], [9.131, 0.048, 6.134], [4.804, 4.999, 9.482], [3.899, 6.18, 7.292], [8.118, 3.652, 10.57], [9.299, 10.493, 7.764], [8.449, 3.793, 12.138], [5.356, 0.969, 12.562], [3.338, 5.402, 14.744], [9.624, 7.906, 7.851], [1.057, 10.108, 10.906], [2.407, 6.622, 12.652], [6.571, 1.738, 13.269], [4.216, 10.104, 10.857], [0.422, 7.996, 5.485], [2.007, 0.692, 10.122], [5.948, 6.658, 11.504], [5.066, 6.496, 10.135], [3.931, 3.467, 7.396], [6.352, 2.299, 7.495], [4.395, 0.877, 6.584], [0.125, 0.099, 5.428], [2.744, 9.601, 5.634], [0.839, 6.666, 14.785], [1.592, 0.688, 13.552], [9.46, 7.758, 6.215], [1.938, 8.838, 11.337], [7.792, 2.586, 6.842], [8.871, 6.288, 5.995], [8.732, 5.284, 12.714], [6.05, 2.064, 14.741], [7.53, 8.583, 12.628], [8.246, 1.367, 5.852], [4.377, 10.18, 12.451], [8.867, 2.793, 8.053], [0.586, 0.171, 12.344], [2.251, 5.004, 8.926], [7.91, 5.144, 8.376], [2.238, 7.293, 11.212], [3.472, 9.816, 8.407], [10.412, 9.573, 9.903], [1.983, 2.335, 19.044], [7.995, 9.328, 17.17], [1.459, 9.472, 24.57], [8.834, 7.015, 15.573], [8.498, 9.508, 20.798], [8.592, 7.562, 18.957], [5.679, 5.928, 20.605], [6.702, 5.974, 24.572], [3.218, 9.5, 20.863], [2.95, 4.18, 19.004], [1.774, 7.722, 22.753], [9.517, 9.477, 24.52], [9.513, 5.981, 24.527], [6.018, 0.632, 18.786], [0.754, 0.623, 18.755], [5.554, 0.724, 24.141], [4.304, 4.231, 22.56], [8.146, 5.977, 23.05], [6.134, 7.821, 19.045], [4.746, 7.797, 20.533], [4.304, 0.724, 22.555], [7.029, 4.226, 22.757], [7.099, 5.982, 19.095], [7.028, 0.725, 22.756], [3.187, 6.002, 20.896], [4.26, 5.984, 24.518], [8.456, 4.209, 18.855], [8.729, 4.044, 15.453], [5.558, 4.226, 24.144], [4.634, 0.711, 20.458], [7.028, 7.726, 22.759], [4.524, 4.183, 20.409], [1.777, 0.724, 22.752], [9.556, 0.726, 22.566], [9.516, 2.475, 24.521], [6.703, 9.476, 24.572], [1.774, 4.228, 22.747], [2.892, 9.473, 23.036], [4.261, 9.477, 24.509], [9.861, 0.743, 20.407], [1.972, 9.517, 19.231], [0.311, 0.724, 24.147], [9.555, 4.228, 22.567], [5.553, 7.725, 24.145], [0.939, 0.617, 15.019], [0.312, 4.225, 24.148], [8.404, 5.939, 20.916], [0.309, 7.723, 24.151], [3.335, 0.772, 18.83], [1.458, 5.97, 24.571], [0.404, 5.752, 20.275], [1.458, 2.478, 24.564], [3.909, 3.079, 16.322], [3.142, 2.417, 20.86], [7.129, 2.5, 19.097], [2.894, 5.976, 23.039], [8.144, 9.476, 23.049], [4.261, 2.476, 24.509], [9.585, 4.208, 20.51], [6.702, 2.475, 24.568], [5.779, 9.553, 20.749], [2.339, 9.32, 17.164], [8.146, 2.475, 23.047], [9.873, 7.683, 20.411], [2.893, 2.477, 23.034], [5.684, 2.465, 20.602], [8.411, 2.466, 20.902], [9.556, 7.722, 22.566], [0.827, 7.797, 18.834], [7.036, 7.969, 15.995], [7.331, 9.467, 19.12], [4.303, 7.724, 22.557], [2.44, 5.972, 17.146], [3.535, 7.823, 16.8], [6.626, 6.235, 17.061], [2.927, 8.002, 14.909], [5.11, 0.721, 16.44], [2.36, 4.164, 16.077], [8.613, 0.915, 18.852], [9.457, 1.965, 16.362], [3.08, 10.486, 13.405], [6.682, 9.719, 14.821], [1.029, 3.095, 17.284], [7.119, 2.378, 17.067], [0.472, 9.487, 20.66], [6.168, 4.335, 15.683], [5.226, 8.753, 16.696], [3.409, 7.737, 18.962], [6.276, 6.881, 14.246], [5.861, 4.203, 18.784], [0.086, 8.714, 16.1], [9.595, 5.532, 14.498], [0.424, 2.639, 20.284], [2.081, 6.09, 19.204]]}, "structure_after_r2SCAN": {"cell_angstrom": [10.5, 10.5, 30.0], "elements": "O O O O Si Si O Si Si Si Si O O Si O O O O Si O O O Si O O O Si Si O Si Si Si Si O O O O Si O O O Si O Si O O O O Si O O O O O O Si Si O Si O O O O O Si O O O O Si O O Hf O O O O O O O O O O O O O O Hf O Hf O Hf O O Hf O O O O O Hf Hf O Hf O O O O O Hf O Hf Hf Hf O Hf O Hf O Hf O O O O O O Hf Hf Hf O Hf O O O Hf Hf Hf O O O O Hf Hf O O Zr O O Ac Zr O Ac O O O O O Ac O O O O Ac Zr O Zr", "tags": "1110011010111111010010010010010001010111011110111000001101001110101001011121111211222112221122121211212122222221122212121212111222121121211211121111111111111111111111", "positions_angstrom": [[1.464, 4.145, 11.459], [9.364, 9.363, 14.378], [0.884, 4.022, 14.259], [1.158, 9.436, 7.505], [10.282, 9.322, 8.311], [6.215, 7.581, 12.787], [1.971, 2.14, 13.039], [3.871, 9.848, 6.819], [0.925, 3.321, 12.755], [7.702, 5.45, 6.771], [3.556, 0.336, 9.638], [3.604, 7.061, 10.373], [1.001, 6.528, 10.548], [7.974, 9.635, 13.665], [4.967, 8.645, 12.847], [9.874, 2.882, 12.433], [6.388, 6.367, 6.571], [7.143, 3.092, 12.808], [8.786, 3.986, 9.164], [4.925, 8.612, 6.649], [10.282, 4.463, 9.448], [4.45, 1.598, 9.141], [5.206, 7.167, 7.332], [7.964, 0.663, 13.088], [5.641, 7.363, 8.897], [8.546, 9.056, 5.731], [2.456, 6.583, 14.229], [4.771, 2.083, 7.627], [7.656, 3.997, 6.036], [1.138, 4.984, 10.09], [1.164, 9.407, 5.893], [3.706, 4.853, 8.227], [9.131, 0.048, 6.134], [4.819, 4.981, 9.459], [3.899, 6.18, 7.292], [8.104, 3.628, 10.557], [9.299, 10.493, 7.764], [8.485, 3.704, 12.12], [5.417, 0.882, 12.573], [3.404, 5.374, 14.766], [9.624, 7.906, 7.851], [1.078, 10.081, 10.898], [2.541, 6.623, 12.651], [6.661, 1.605, 13.28], [4.264, 10.067, 10.838], [0.422, 7.996, 5.485], [2.035, 0.677, 10.141], [5.953, 6.584, 11.492], [5.077, 6.471, 10.123], [3.931, 3.467, 7.396], [6.352, 2.299, 7.495], [4.395, 0.877, 6.584], [0.125, 0.099, 5.428], [2.744, 9.601, 5.634], [0.884, 6.514, 14.715], [1.638, 0.614, 13.521], [9.46, 7.758, 6.215], [1.961, 8.808, 11.306], [7.792, 2.586, 6.842], [8.871, 6.288, 5.995], [8.757, 5.179, 12.734], [6.197, 1.901, 14.776], [7.563, 8.495, 12.552], [8.246, 1.367, 5.852], [4.426, 10.107, 12.433], [8.867, 2.793, 8.053], [0.6, 0.121, 12.339], [2.251, 5.004, 8.926], [7.91, 5.144, 8.376], [2.276, 7.266, 11.212], [3.472, 9.816, 8.407], [10.422, 9.568, 9.899], [2.119, 2.232, 19.079], [8.038, 9.228, 17.182], [1.612, 9.348, 24.61], [8.935, 6.877, 15.626], [8.631, 9.39, 20.835], [8.718, 7.451, 18.99], [5.818, 5.818, 20.64], [6.855, 5.85, 24.612], [3.349, 9.372, 20.898], [3.112, 4.066, 19.072], [1.927, 7.598, 22.793], [9.67, 9.353, 24.56], [9.667, 5.857, 24.567], [6.147, 0.503, 18.862], [0.889, 0.522, 18.815], [5.708, 0.6, 24.181], [4.457, 4.107, 22.6], [8.299, 5.853, 23.09], [6.25, 7.709, 19.074], [4.873, 7.672, 20.557], [4.457, 0.6, 22.595], [7.183, 4.102, 22.797], [7.217, 5.866, 19.099], [7.182, 0.601, 22.796], [3.318, 5.894, 20.945], [4.413, 5.86, 24.558], [8.588, 4.082, 18.895], [8.809, 3.912, 15.483], [5.711, 4.102, 24.184], [4.765, 0.588, 20.495], [7.181, 7.602, 22.799], [4.665, 4.071, 20.453], [1.93, 0.6, 22.793], [9.709, 0.602, 22.606], [9.669, 2.351, 24.561], [6.856, 9.352, 24.612], [1.928, 4.104, 22.787], [3.045, 9.349, 23.076], [4.414, 9.353, 24.55], [9.997, 0.635, 20.437], [2.096, 9.404, 19.264], [0.465, 0.6, 24.188], [9.708, 4.104, 22.608], [5.707, 7.601, 24.185], [1.002, 0.536, 14.996], [0.465, 4.1, 24.188], [8.54, 5.822, 20.959], [0.462, 7.599, 24.191], [3.471, 0.67, 18.866], [1.611, 5.846, 24.611], [0.533, 5.623, 20.309], [1.612, 2.354, 24.604], [3.976, 2.984, 16.279], [3.273, 2.285, 20.915], [7.242, 2.384, 19.145], [3.048, 5.851, 23.079], [8.297, 9.352, 23.089], [4.414, 2.352, 24.549], [9.71, 4.095, 20.546], [6.856, 2.351, 24.608], [5.907, 9.42, 20.806], [2.475, 9.214, 17.223], [8.299, 2.351, 23.087], [10.002, 7.563, 20.436], [3.046, 2.353, 23.074], [5.814, 2.344, 20.659], [8.544, 2.348, 20.953], [9.71, 7.598, 22.606], [0.961, 7.678, 18.896], [7.14, 7.836, 15.987], [7.461, 9.342, 19.15], [4.457, 7.6, 22.597], [2.491, 5.828, 17.176], [3.607, 7.675, 16.819], [6.727, 6.11, 17.095], [2.848, 7.959, 14.976], [5.258, 0.56, 16.502], [2.424, 4.049, 16.026], [8.744, 0.805, 18.889], [9.568, 1.848, 16.45], [3.111, 10.398, 13.36], [6.799, 9.571, 14.802], [1.177, 3.011, 17.341], [7.185, 2.254, 17.13], [0.602, 9.376, 20.701], [6.236, 4.183, 15.682], [5.304, 8.562, 16.666], [3.543, 7.586, 18.974], [6.364, 6.804, 14.222], [5.991, 4.085, 18.845], [0.259, 8.594, 16.013], [9.636, 5.399, 14.513], [0.555, 2.539, 20.322], [2.204, 5.961, 19.236]]}, "run_times": ["melt and quench of 2 cells with the learned potential PET-MAD, 64 runs (166 atoms): 3,029 to 5,940 s each on 4 vCPUs (AMD EPYC, Intel Xeon).", "r²SCAN relaxation, 128 runs (166 atoms): 300 to 3,095 s each on 16 vCPUs (AMD EPYC, Intel Xeon).", "HSE06 single point, 4 runs (166 atoms): 790 to 1,558 s each on 16 vCPUs (AMD EPYC, Intel Xeon)."]}